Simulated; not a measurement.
{"formula": "Ag2MgSnSe4", "space_group": "I-42m", "property": "Seebeck coefficient against doping and temperature", "of": {"carriers": "holes"}, "method": {"name": "Boltzmann equation at a constant relaxation time, on HSE06's bands with spin–orbit coupling, as our own script fitted them to its levels and r²SCAN's", "program": "The DFT code and BoltzTraP2 26.3.1", "known_error": "In our tests on 16 doped crystals with gaps under 1 eV in r²SCAN, it missed 66 measured coefficients by 20 μV/K in the median, and nine in ten by under 70."}, "notes": ["BoltzTraP2 interpolated the bands from 137 k-points that symmetry leaves distinct, and misses further points near the edges by about 1 meV.", "Each mass is that of one parabolic band with as many holes and the same conductivity or Seebeck coefficient.", "The values without an axis are for grains of all orientations side by side.", "While one sign of carrier conducts, the coefficient depends on how the relaxation time changes with energy, and not on its length. The second set of values has scattering in proportion to the density of states, which in doped crystals missed measurements by more, nearly always falling short, and sometimes had the wrong sign.", "Doping only moves the Fermi level in the static crystal's bands, which is crude at 10²¹ per cm³. Phonon drag and polarons are left out, and whether the crystal can be so doped or so heated isn't calculated.", "The remaining notes are on the crystal's structure and ground state.", "r²SCAN+rVV10 puts Cu's and Ag's filled d levels too high, so such a compound's gap is typically 0.6 to 1.1 eV too narrow, and can close."], "caution": "Some of these results are doubtful; see the notes after them.", "values": {"net_doping_per_cm3": [1e+18, 1e+19, 1e+20, 1e+21], "seebeck_coefficient_microvolt_per_K": {"300 K": [471, 287, 148, 61], "600 K": [627, 431, 250, 119], "900 K": [665, 514, 322, 160]}, "seebeck_coefficient_with_scattering_by_density_of_states_microvolt_per_K": {"300 K": [338, 159, 65, 7], "600 K": [490, 297, 135, 32], "900 K": [18, 374, 200, 66]}, "seebeck_coefficient_by_axis_microvolt_per_K": {"a": {"300 K": [465, 283, 149, 64], "600 K": [630, 435, 255, 126], "900 K": [675, 521, 330, 168]}, "c": {"300 K": [488, 299, 145, 51], "600 K": [619, 423, 238, 98], "900 K": [638, 493, 301, 135]}}, "conductivity_over_relaxation_time_1e18_per_ohm_m_s": {"300 K": [0.039, 0.37, 3.3, 28], "600 K": [0.032, 0.32, 3.1, 26], "900 K": [0.029, 0.28, 2.7, 24]}, "conductivity_over_relaxation_time_by_axis_1e18_per_ohm_m_s": {"a": {"300 K": [0.043, 0.4, 3.5, 31], "600 K": [0.035, 0.35, 3.3, 30], "900 K": [0.032, 0.31, 3.0, 27]}, "c": {"300 K": [0.032, 0.32, 3.0, 22], "600 K": [0.027, 0.27, 2.6, 20], "900 K": [0.023, 0.22, 2.1, 17]}}, "undoped_seebeck_coefficient_microvolt_per_K": {"600 K": -559, "900 K": -369}, "undoped_seebeck_coefficient_with_scattering_by_density_of_states_microvolt_per_K": {"600 K": -817, "900 K": -541}, "undoped_seebeck_coefficient_by_axis_microvolt_per_K": {"a": {"600 K": -550, "900 K": -355}, "c": {"600 K": -579, "900 K": -402}}, "undoped_conductivity_over_relaxation_time_1e18_per_ohm_m_s": {"600 K": 0.00028, "900 K": 0.013}, "undoped_conductivity_over_relaxation_time_by_axis_1e18_per_ohm_m_s": {"a": {"600 K": 0.0003, "900 K": 0.014}, "c": {"600 K": 0.00025, "900 K": 0.012}}, "undoped_carriers_of_each_sign_per_cm3": {"600 K": 1400000000000000.0, "900 K": 7.7e+16}, "fermi_level_below_the_valence_band_top_eV": {"300 K": [-0.06, 0.0, 0.08, 0.26], "600 K": [-0.21, -0.09, 0.04, 0.23], "900 K": [-0.4, -0.22, -0.03, 0.19]}, "conductivity_mass_in_electron_masses": {"300 K": [0.72, 0.75, 0.85, 1.0], "600 K": [0.87, 0.88, 0.91, 1.1], "900 K": [1.0, 1.0, 1.0, 1.2]}, "seebeck_mass_in_electron_masses": {"300 K": [0.84, 0.92, 1.3, 2.1], "600 K": [1.4, 1.4, 1.6, 2.2], "900 K": [1.8, 1.8, 1.9, 2.2]}, "highest_power_factor_over_relaxation_time_1e10_W_per_m_K2_s": {"300 K": 10, "600 K": 37, "900 K": 61}, "doping_at_that_power_factor_per_cm3": {"300 K": 1e+21, "600 K": 1e+21, "900 K": 1e+21}, "seebeck_coefficient_at_that_power_factor_microvolt_per_K": {"300 K": 61, "600 K": 119, "900 K": 160}, "with_a_coefficient_of_at_least_100_microvolt_per_K": {"highest_power_factor_over_relaxation_time_1e10_W_per_m_K2_s": {"300 K": 8.7}, "doping_at_that_power_factor_per_cm3": {"300 K": 3e+20}, "seebeck_coefficient_at_that_power_factor_microvolt_per_K": {"300 K": 100}}, "gap_of_these_bands_eV": 0.97}, "structure": {"cell": {"a": 5.906, "c": 12.373}, "sites": [["Ag", "4d", 0, 0.5, 0.25], ["Mg", "2a", 0, 0, 0], ["Sn", "2b", 0, 0, 0.5], ["Se", "8i", 0.2475, 0.2475, 0.3788]], "relaxed_in": "r²SCAN+rVV10", "starting_structure": "a calculated one, made by putting other elements into a structure from the Materials Project or the Crystallography Open Database and relaxing it with the learned potential PET-OMat"}, "ground_state": {"method": "r²SCAN+rVV10", "program": "dft", "energy_above_hull_meV_per_atom": 32, "magnetic_order": "none"}, "notes_on_the_results": {"notes": ["The bands are r²SCAN's, corrected by a fit to HSE06's own levels at 35 k-points. Near the edges the fit misses a point that is left out of it by about 3 meV, on average.", "The bands have a gap of 0.97 eV, against a gap of 0.43 eV in r²SCAN with spin–orbit coupling. HSE06 was made self-consistent on a thin k-mesh, which can widen a narrow gap by about 0.05 eV.", "Within 0.3 eV of their top, the valence bands have maxima at Γ (one valley) and at Γ (one valley, 0.11 eV lower).", "The undoped crystal's own electrons and holes change the coefficient by 10 μV/K or more up to 10¹⁸ per cm³ at 900 K, and the second set's often at heavier doping and lower temperature too. Those values hang on the gap, and on giving electrons and holes the same relaxation time.", "The undoped values hang on the gap, and the coefficient above all on the assumption that electrons and holes have the same relaxation time. At 600 and 900 K they hold only for a perfect crystal, since a real one's defects can outnumber so few carriers. At 600 K the coefficient can be tens of μV/K off, since the sums count no state over 18 kT from the Fermi level. At 300 K the gap is too wide for the sums to give them.", "The highest power factor is sought among the dopings of 10¹⁷ to 10²¹ per cm³ that give the coefficient the carriers' own sign, and leave the Fermi level within 0.5 eV of the gap. At 300, 600 and 900 K it is still rising at one of those limits. At 300 K its coefficient is under 100 μV/K in size, so the carriers' own conduction of heat would leave a poor thermoelectric.", "The remaining notes are on the crystal's structure and ground state.", "Another structure of this formula, one from Alexandria in space group I-4, lies 13 meV per atom below the crystal."]}, "run_times": {"this_property": ["r²SCAN single point, 2 runs (8 atoms): 8 s (75 k-points) and 13 s (200 k-points) on 4 vCPUs (AMD EPYC).", "r²SCAN single point with band energies, 2 runs (8 atoms, 147 k-points): 10 s (bands at 3 k-points) and 21 s (bands at 70 k-points) on 4 vCPUs (AMD EPYC).", "r²SCAN+SOC single point with band energies, 6 runs (8 atoms, 5×5×5 k-mesh): from 12 s (bands at 5 k-points) to 32 s (bands at 86 k-points) on 16 vCPUs (AMD EPYC), summing to 1.8 min.", "Gaussian-process model of a hybrid's correction to the bands, 3 runs: 1 s each on 4 vCPUs (Intel Xeon), summing to 3 s.", "HSE06+SOC single point with band energies, 2 runs (8 atoms, 16 k-points, light settings): 88 s (bands at 12 k-points) and 2.1 min (bands at 18 k-points) on 16 vCPUs (AMD EPYC).", "BoltzTraP2, band interpolation and Boltzmann transport (8 atoms, 8 bands, 137 irreducible k-points): 7 s on 4 vCPUs (Intel Xeon).", "BoltzTraP2, band interpolation and search for valleys (8 atoms, 8 bands, 137 irreducible k-points): 8 s on 4 vCPUs (Intel Xeon).", "Together these used 90 vCPU-minutes."]}}